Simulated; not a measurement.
{"series": "Responses to fields and strains: HfO2 with n Lu on cation sites and n Nb on cation sites, in a cell of 32 formula units, stress-free", "what_changes": "the number n", "about": "These values are gathered from the members' own records, and the series may have further members that aren't given here. A pair of members is compared in the methods that have both. The methods disagree on it if two put it in opposite orders, each by more than any stated margin, and it's otherwise too close to tell if one is within that margin. Signs are counted likewise. A percentage is null where the mean size is within the margin. Agreement between methods doesn't show that they're right.", "quantities": [{"quantity": "the polar phase's mean static permittivity", "methods_and_checks": ["DFT, for one domain at 0 K, from structures that the learned potential PET-MAD proposed. Each functional has its own relaxations. Against measurements, the static permittivity of stress-free cells in r²SCAN+rVV10 had errors of −31 to +145% (8 values) in HfO2 and its alloys and −11 to +27% (6 values) in ZrO2 and its alloys."], "members": [{"member": "n = 0 (Hf32O64)", "r²SCAN+rVV10": 20.9, "r²SCAN": 21.6, "PBEsol": 22.3, "LDA": 21.1, "HSE06": 20.8}, {"member": "n = 1 (Hf30LuNbO64)", "r²SCAN+rVV10": 21.4, "r²SCAN": 22.2, "PBEsol": 22.8, "LDA": 21.5, "HSE06": 21.4}, {"member": "n = 2 (Hf28Lu2Nb2O64)", "r²SCAN+rVV10": 21.9, "r²SCAN": 22.7, "PBEsol": 23.3, "LDA": 21.9, "HSE06": 21.9}, {"member": "n = 4 (Hf24Lu4Nb4O64)", "r²SCAN+rVV10": 22.9, "r²SCAN": 23.9, "PBEsol": 24.4, "LDA": 22.8, "HSE06": 23.4}], "agreement": {"margin": 0.2, "all methods": {"on_each_member's_sign": {"agree": 4, "disagree": 0}, "on_each_pair's_order": {"agree": 6, "disagree": 0}}, "r²SCAN against r²SCAN+rVV10": {"on_each_member's_sign": {"agree": 4, "disagree": 0}, "on_each_pair's_order": {"agree": 6, "disagree": 0}, "mean_difference": 0.825, "mean_absolute_difference_as_percent_of_the_mean_size": 3.8, "mean_absolute_difference_in_changes_between_members_as_percent_of_their_mean_size": 13.8}, "PBEsol against r²SCAN+rVV10": {"on_each_member's_sign": {"agree": 4, "disagree": 0}, "on_each_pair's_order": {"agree": 6, "disagree": 0}, "mean_difference": 1.43, "mean_absolute_difference_as_percent_of_the_mean_size": 6.5, "mean_absolute_difference_in_changes_between_members_as_percent_of_their_mean_size": 4.6}, "LDA against r²SCAN+rVV10": {"on_each_member's_sign": {"agree": 4, "disagree": 0}, "on_each_pair's_order": {"agree": 6, "disagree": 0}, "mean_difference": 0.05, "mean_absolute_difference_as_percent_of_the_mean_size": 0.5, "mean_absolute_difference_in_changes_between_members_as_percent_of_their_mean_size": 15.4}, "HSE06 against r²SCAN+rVV10": {"on_each_member's_sign": {"agree": 4, "disagree": 0}, "on_each_pair's_order": {"agree": 6, "disagree": 0}, "mean_difference": 0.1, "mean_absolute_difference_as_percent_of_the_mean_size": 0.7, "mean_absolute_difference_in_changes_between_members_as_percent_of_their_mean_size": 27.7}}}, {"quantity": "the polar phase's e33, in C/m²", "methods_and_checks": ["DFT, for one domain at 0 K, from structures that the learned potential PET-MAD proposed. Each functional has its own relaxations. Signs are for an axis along the polarisation, as counted from the fluorite structure. This quantity wasn't checked against measurements in HfO2 or ZrO2."], "members": [{"member": "n = 0 (Hf32O64)", "r²SCAN+rVV10": -1.4, "r²SCAN": -1.27, "PBEsol": -1.34, "LDA": -1.47, "HSE06": -1.3}, {"member": "n = 1 (Hf30LuNbO64)", "r²SCAN+rVV10": -1.4, "r²SCAN": -1.28, "PBEsol": -1.33, "LDA": -1.46, "HSE06": -1.31}, {"member": "n = 2 (Hf28Lu2Nb2O64)", "r²SCAN+rVV10": -1.4, "r²SCAN": -1.29, "PBEsol": -1.33, "LDA": -1.46, "HSE06": -1.31}, {"member": "n = 4 (Hf24Lu4Nb4O64)", "r²SCAN+rVV10": -1.47, "r²SCAN": -1.39, "PBEsol": -1.39, "LDA": -1.5, "HSE06": -1.48}], "agreement": {"margin": 0.015, "all methods": {"on_each_member's_sign": {"agree": 4, "disagree": 0}, "on_each_pair's_order": {"agree": 3, "disagree": 0, "too_close_to_tell": 3}}, "r²SCAN against r²SCAN+rVV10": {"on_each_member's_sign": {"agree": 4, "disagree": 0}, "on_each_pair's_order": {"agree": 3, "disagree": 0, "too_close_to_tell": 3}, "mean_difference": 0.11, "mean_absolute_difference_as_percent_of_the_mean_size": 7.8, "mean_absolute_difference_in_changes_between_members_as_percent_of_their_mean_size": 76.2}, "PBEsol against r²SCAN+rVV10": {"on_each_member's_sign": {"agree": 4, "disagree": 0}, "on_each_pair's_order": {"agree": 3, "disagree": 0, "too_close_to_tell": 3}, "mean_difference": 0.07, "mean_absolute_difference_as_percent_of_the_mean_size": 4.9, "mean_absolute_difference_in_changes_between_members_as_percent_of_their_mean_size": 28.6}, "LDA against r²SCAN+rVV10": {"on_each_member's_sign": {"agree": 4, "disagree": 0}, "on_each_pair's_order": {"agree": 3, "disagree": 0, "too_close_to_tell": 3}, "mean_difference": -0.055, "mean_absolute_difference_as_percent_of_the_mean_size": 3.9, "mean_absolute_difference_in_changes_between_members_as_percent_of_their_mean_size": 57.1}, "HSE06 against r²SCAN+rVV10": {"on_each_member's_sign": {"agree": 4, "disagree": 0}, "on_each_pair's_order": {"agree": 3, "disagree": 0, "too_close_to_tell": 3}, "mean_difference": 0.0675, "mean_absolute_difference_as_percent_of_the_mean_size": 5.1, "mean_absolute_difference_in_changes_between_members_as_percent_of_their_mean_size": 157.1}}}, {"quantity": "the polar phase's d33 with its plane clamped, in pm/V", "methods_and_checks": ["DFT, for one domain at 0 K, from structures that the learned potential PET-MAD proposed. Each functional has its own relaxations. Signs are for an axis along the polarisation, as counted from the fluorite structure. This quantity wasn't checked against measurements in HfO2 or ZrO2."], "members": [{"member": "n = 0 (Hf32O64)", "r²SCAN+rVV10": -3.42, "r²SCAN": -3.1, "PBEsol": -3.42, "LDA": -3.64, "HSE06": -3.11}, {"member": "n = 1 (Hf30LuNbO64)", "r²SCAN+rVV10": -3.48, "r²SCAN": -3.18, "PBEsol": -3.46, "LDA": -3.67, "HSE06": -3.21}, {"member": "n = 2 (Hf28Lu2Nb2O64)", "r²SCAN+rVV10": -3.54, "r²SCAN": -3.24, "PBEsol": -3.52, "LDA": -3.72, "HSE06": -3.25}, {"member": "n = 4 (Hf24Lu4Nb4O64)", "r²SCAN+rVV10": -3.86, "r²SCAN": -3.65, "PBEsol": -3.79, "LDA": -3.95, "HSE06": -3.87}], "agreement": {"margin": 0.05, "all methods": {"on_each_member's_sign": {"agree": 4, "disagree": 0}, "on_each_pair's_order": {"agree": 4, "disagree": 0, "too_close_to_tell": 2}}, "r²SCAN against r²SCAN+rVV10": {"on_each_member's_sign": {"agree": 4, "disagree": 0}, "on_each_pair's_order": {"agree": 6, "disagree": 0}, "mean_difference": 0.282, "mean_absolute_difference_as_percent_of_the_mean_size": 7.9, "mean_absolute_difference_in_changes_between_members_as_percent_of_their_mean_size": 23.9}, "PBEsol against r²SCAN+rVV10": {"on_each_member's_sign": {"agree": 4, "disagree": 0}, "on_each_pair's_order": {"agree": 5, "disagree": 0, "too_close_to_tell": 1}, "mean_difference": 0.0275, "mean_absolute_difference_as_percent_of_the_mean_size": 0.8, "mean_absolute_difference_in_changes_between_members_as_percent_of_their_mean_size": 15.2}, "LDA against r²SCAN+rVV10": {"on_each_member's_sign": {"agree": 4, "disagree": 0}, "on_each_pair's_order": {"agree": 4, "disagree": 0, "too_close_to_tell": 2}, "mean_difference": -0.17, "mean_absolute_difference_as_percent_of_the_mean_size": 4.8, "mean_absolute_difference_in_changes_between_members_as_percent_of_their_mean_size": 29.0}, "HSE06 against r²SCAN+rVV10": {"on_each_member's_sign": {"agree": 4, "disagree": 0}, "on_each_pair's_order": {"agree": 5, "disagree": 0, "too_close_to_tell": 1}, "mean_difference": 0.215, "mean_absolute_difference_as_percent_of_the_mean_size": 6.2, "mean_absolute_difference_in_changes_between_members_as_percent_of_their_mean_size": 71.0}}}, {"quantity": "the tetragonal phase's mean static permittivity", "methods_and_checks": ["DFT, for one domain at 0 K, from structures that the learned potential PET-MAD proposed. Each functional has its own relaxations. Against measurements, the static permittivity of stress-free cells in r²SCAN+rVV10 had errors of −31 to +145% (8 values) in HfO2 and its alloys and −11 to +27% (6 values) in ZrO2 and its alloys."], "members": [{"member": "n = 0 (Hf32O64)", "r²SCAN+rVV10": 79.6, "r²SCAN": 122.1, "PBEsol": 85.4, "LDA": 56.2, "HSE06": 81.3}, {"member": "n = 1 (Hf30LuNbO64)", "note": "Its own record lists a doubt. The tetragonal phase's atoms moved further after its cell was relaxed, which leaves a stress of 0.6 GPa in r²SCAN.", "r²SCAN+rVV10": 73.5, "r²SCAN": 68.6, "PBEsol": 79.9, "LDA": 54.2, "HSE06": 74.8}, {"member": "n = 2 (Hf28Lu2Nb2O64)", "note": "In r²SCAN+rVV10, r²SCAN, PBEsol and HSE06 the tetragonal cell has distorted with the cell's own period, and only 61 to 71% of the Hf and Zr that could have eight bonds keep them. That can halve its permittivity. The other methods are in a less distorted form. In r²SCAN+rVV10 the tetragonal cell would deform if it were wholly free, so its permittivity is only that of a held cell. The other methods weren't tested for that.", "PBEsol": 46.5, "LDA": 46.9, "HSE06": 42.1}, {"member": "n = 4 (Hf24Lu4Nb4O64)", "note": "In r²SCAN and HSE06 the tetragonal cell has distorted with the cell's own period, and only 79% of the Hf and Zr that could have eight bonds keep them. That can halve its permittivity. The other methods are in a less distorted form.", "r²SCAN+rVV10": 38.9, "r²SCAN": 41.1, "PBEsol": 42.1, "LDA": 38.0, "HSE06": 37.0}]}, {"quantity": "the monoclinic phase's mean static permittivity", "methods_and_checks": ["DFT, for one domain at 0 K, from structures that the learned potential PET-MAD proposed. Each functional has its own relaxations. Against measurements, the static permittivity of stress-free cells in r²SCAN+rVV10 had errors of −31 to +145% (8 values) in HfO2 and its alloys and −11 to +27% (6 values) in ZrO2 and its alloys."], "members": [{"member": "n = 0 (Hf32O64)", "r²SCAN+rVV10": 17.3, "r²SCAN": 17.6, "PBEsol": 18.2, "LDA": 17.5, "HSE06": 17.0}, {"member": "n = 1 (Hf30LuNbO64)", "r²SCAN+rVV10": 17.7, "r²SCAN": 18.0, "PBEsol": 18.6, "LDA": 17.8, "HSE06": 17.4}, {"member": "n = 2 (Hf28Lu2Nb2O64)", "r²SCAN+rVV10": 18.2, "r²SCAN": 18.5, "PBEsol": 19.1, "LDA": 18.2, "HSE06": 17.9}, {"member": "n = 4 (Hf24Lu4Nb4O64)", "r²SCAN+rVV10": 18.9, "r²SCAN": 19.3, "PBEsol": 19.9, "LDA": 18.9, "HSE06": 18.6}], "agreement": {"margin": 0.2, "all methods": {"on_each_member's_sign": {"agree": 4, "disagree": 0}, "on_each_pair's_order": {"agree": 6, "disagree": 0}}, "r²SCAN against r²SCAN+rVV10": {"on_each_member's_sign": {"agree": 4, "disagree": 0}, "on_each_pair's_order": {"agree": 6, "disagree": 0}, "mean_difference": 0.325, "mean_absolute_difference_as_percent_of_the_mean_size": 1.8, "mean_absolute_difference_in_changes_between_members_as_percent_of_their_mean_size": 5.7}, "PBEsol against r²SCAN+rVV10": {"on_each_member's_sign": {"agree": 4, "disagree": 0}, "on_each_pair's_order": {"agree": 6, "disagree": 0}, "mean_difference": 0.925, "mean_absolute_difference_as_percent_of_the_mean_size": 5.1, "mean_absolute_difference_in_changes_between_members_as_percent_of_their_mean_size": 5.7}, "LDA against r²SCAN+rVV10": {"on_each_member's_sign": {"agree": 4, "disagree": 0}, "on_each_pair's_order": {"agree": 6, "disagree": 0}, "mean_difference": 0.075, "mean_absolute_difference_as_percent_of_the_mean_size": 0.4, "mean_absolute_difference_in_changes_between_members_as_percent_of_their_mean_size": 13.2}, "HSE06 against r²SCAN+rVV10": {"on_each_member's_sign": {"agree": 4, "disagree": 0}, "on_each_pair's_order": {"agree": 6, "disagree": 0}, "mean_difference": -0.3, "mean_absolute_difference_as_percent_of_the_mean_size": 1.7, "mean_absolute_difference_in_changes_between_members_as_percent_of_their_mean_size": 0.0}}}]}